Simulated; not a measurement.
{"formula": "La4YS5", "space_group": "I4/m", "property": "orbital make-up of the electronic states", "method": {"name": "r²SCAN, with Löwdin's projections of the states", "program": "our DFT code", "known_error": "In our tests on 61 crystals, our DFT code and VASP agreed within 0.05 eV on a centre and 1 point on a share nine times in ten, but another choice of orbitals often changes a share by 10 to 60% of itself, and typically moves a centre by 0.1 eV, or by 0.3 for an early metal's d and 0.7 for a metal's p."}, "notes": ["Our DFT code projects the states on free atoms' orbitals, made orthogonal by Löwdin's method, and our own script averages over energy, so counts and shares are approximate.", "A shell's centre is the mean energy of the middle 80% of its filled states, over all its element's atoms, and its marks are the means around their 10% and 90% points. Its count includes its share of the bonds, so a formally empty shell has one too.", "Energies are from the Fermi level, and states are counted down to −12 eV, or −17 for La 5d, Y 4d and S 3p. A shell may have gaps between its marks, so its centre is a mean and needn't be a level. Weight in a distant band can pull a mark far out, and the centre too.", "Densities of states are of both spins, and are converged to about 5%, except beside narrow peaks and in dips. Those at the Fermi level are averaged over about 0.1 eV, so beside a steep edge they take in its tail.", "The rest of the states lies in shells that aren't named, such as most elements' outer s, or in no orbital, as between the atoms. Most metals' empty p shells aren't projected on, so their neighbours' counts and shares take in part of that weight.", "The d shells of La and Y are wide enough to take in part of the neighbours' states, so their weight in the filled states and at the Fermi level can be too high.", "The f shell of La is empty in the free atom, so its count is mixed in from other states, and its weight in the filled states and at the Fermi level depends much on the projection."], "values": {"filled_shells": {"La 5d": {"electrons_per_atom": 2.1, "centre_eV": null, "lower_mark_eV": null, "upper_mark_eV": -0.3}, "La 4f": {"electrons_per_atom": 0.2, "centre_eV": -2.45, "lower_mark_eV": -5.1, "upper_mark_eV": -0.1}, "Y 4d": {"electrons_per_atom": 1.9, "centre_eV": null, "lower_mark_eV": null, "upper_mark_eV": -0.3}, "S 3p": {"electrons_per_atom": 4.5, "centre_eV": -4.81, "lower_mark_eV": -5.7, "upper_mark_eV": -4.1}}, "states_at_the_fermi_level_per_eV_per_atom": 0.56, "mean_states_per_eV_per_atom_in_ranges_from_the_fermi_level": {"−1.5 to 0 eV": 0.31, "−0.3 to 0 eV": 0.47, "0 to 0.3 eV": 0.58, "0 to 1.5 eV": 0.85}, "shares_at_the_fermi_level_percent": {"La 5d": 59, "La 4f": 15, "Y 4d": 14, "S 3p": 6, "the rest": 6}, "states_at_the_fermi_level_per_eV_per_atom_of_its_element": {"La 5d": 0.82, "La 4f": 0.21, "Y 4d": 0.77, "S 3p": 0.065}}, "structure": {"cell": {"a": 9.191, "c": 5.834}, "sites": [["La", "8h", 0.1974, 0.4036, 0], ["Y", "2a", 0, 0, 0], ["S", "2b", 0, 0, 0.5], ["S", "8h", 0.0985, 0.7124, 0]], "relaxed_in": "r²SCAN", "starting_structure": "a calculated one from the Alexandria database"}, "ground_state": {"method": "r²SCAN", "program": "our DFT code", "energy_above_hull_meV_per_atom": 17, "magnetic_order": "none"}, "notes_on_the_results": {"notes": ["Part of La 5d lies far down, among the s bands, which pull its lower mark down to −10.0 eV, and can pull its centre too, which comes out at −3.47 eV, so neither is given as a value.", "Part of Y 4d lies far down, among the s bands, which pull its lower mark down to −9.9 eV, and can pull its centre too, which comes out at −3.66 eV, so neither is given as a value.", "Within 1.5 eV of the Fermi level the density of states, per eV and atom and averaged over about 0.1 eV, is highest (2.36) at the upper end of that range. Within 1.5 eV of the Fermi level it is lowest (0.14) at the lower end of that range."]}, "run_times": {"this_property": ["Our DFT code, r²SCAN single point with density of states (10 atoms, 7×7×7 k-mesh, 13×13×13 k-mesh for the density of states): 28 s on 16 vCPUs (AMD EPYC)."]}}